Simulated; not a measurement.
{"formula": "Sc2RhPd5", "space_group": "Pbam", "property": "electric field gradients and quadrupole couplings", "method": {"name": "r²SCAN", "program": "our DFT code", "known_error": "In our tests on 74 crystals, 83 quadrupole couplings of various elements lay typically 10% from the measured ones, and within 25% four times in five, though small ones can be far off."}, "notes": ["The gradients are for atoms at rest. Vzz is the tensor's principal value of largest size. A coupling is the size of eQVzz/h, for the isotope's tabulated quadrupole moment Q (Stone, IAEA, INDC(NDS)-0833, 2021). A site's number counts its element's sites in the structure's order."], "caution": "Some of these results are doubtful; see the notes after them.", "structure": {"cell": {"a": 5.61, "b": 11.235, "c": 3.945}, "sites": [["Sc", "4g", 0.2432, 0.1217, 0], ["Rh", "2b", 0, 0, 0.5], ["Pd", "2d", 0, 0.5, 0.5], ["Pd", "4g", 0.249, 0.8752, 0], ["Pd", "4h", 0.0002, 0.2504, 0.5]], "relaxed_in": "r²SCAN", "starting_structure": "a calculated one from the Alexandria database"}, "values": {"sites": {"Sc": {"Vzz_1e21_V_per_m2": 0.15, "asymmetry": 0.98, "isotope": "45Sc", "quadrupole_coupling_size_MHz": 0.798, "highest_NQR_line_MHz": 0.154}, "Rh": {"Vzz_1e21_V_per_m2": -3.98, "asymmetry": 0.27}, "Pd1": {"Vzz_1e21_V_per_m2": -7.24, "asymmetry": 0.41, "isotope": "105Pd", "quadrupole_coupling_size_MHz": 116, "highest_NQR_line_MHz": 33.6}, "Pd2": {"Vzz_1e21_V_per_m2": -6.46, "asymmetry": 0.36, "isotope": "105Pd", "quadrupole_coupling_size_MHz": 103, "highest_NQR_line_MHz": 30.2}, "Pd3": {"Vzz_1e21_V_per_m2": -6.65, "asymmetry": 0.01, "isotope": "105Pd", "quadrupole_coupling_size_MHz": 106, "highest_NQR_line_MHz": 31.9}}}, "ground_state": {"method": "r²SCAN", "program": "our DFT code", "energy_above_hull_meV_per_atom": 37, "magnetic_order": "none"}, "notes_on_the_results": {"notes": ["At Sc, a coarser mesh of k-points changes the gradient by 8%.", "The gradient at Pd1, Pd2 and Pd3 is what is left of large parts that cancel. In our repeats of gradients over 0.3 × 10²¹ V/m² that passed our other checks, our DFT code's and VASP's sizes differed by over a quarter at 3 of 36 sites of Pd and 12 of 55 of Pt.", "At Rh, Pd1, Pd2 and Pd3, a coarser mesh of k-points may change the gradient by up to a quarter, or by 0.04 × 10²¹ V/m² where it is small.", "Where the asymmetry is near 1, Vzz's sign and axis say little."]}, "run_times": {"this_property": ["Our DFT code, r²SCAN single point with electric field gradients, 2 runs (16 atoms): 18 s (378 k-points) and 36 s (704 k-points) on 16 vCPUs (Intel Xeon)."]}}